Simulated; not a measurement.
{"formula": "CaMnO2", "space_group": "P2_1/m", "property": "effective masses", "method": {"name": "r²SCAN+U without spin–orbit coupling or phonons, as the bare bands' conductivity masses, averaged over each edge's carriers at 300 K", "program": "The DFT code and BoltzTraP2 26.3.1", "known_error": "We have no test on magnets, whose masses depend strongly on the functional and the U."}, "notes": ["A carrier's mass is the harmonic mean over directions.", "The distance to the next band is the least at one k-point, among the states within 0.1 eV of the edge.", "The moments are held in their order, which a real crystal may have lost at 300 K. Another order, even of nearly the same energy, can halve or double a heavy mass.", "Values are capped at 50 mₑ. A heavier mass is only rough, and the interpolation's noise can make it far too light.", "These masses can depend strongly on the U, and with the same U two codes differed by a quarter in one of our tests. Real carriers in such a crystal may hop as small polarons, which are left out.", "The remaining notes are on the crystal's structure and ground state.", "In our tests on oxides of divalent Mn or Ni, the gap in r²SCAN with a U was mostly too narrow, by up to 1.8 eV.", "r²SCAN+U can choose the wrong magnetic order, or give one to a crystal that really has none."], "caution": "The crystal's structure or ground state is in some doubt; see the notes after the results.", "values": {"electron_mass_mₑ": 0.4, "electron_masses_by_direction_mₑ": {"at 14° from the normal to the ab plane": 0.38, "along b": 0.39, "at 14° from a": 0.42}, "electron_density_of_states_mass_mₑ": 0.39, "effective_density_of_conduction_states_at_300_K_per_cm3": 6.1e+18, "distance_to_the_next_conduction_band_of_its_spin_eV": 0.38, "hole_mass_mₑ": 2.2, "hole_masses_by_direction_mₑ": {"along [101]": 0.82, "along b": 7.6, "along [10−1]": "over 50"}, "hole_density_of_states_mass_mₑ": 5.1, "effective_density_of_valence_states_at_300_K_per_cm3": 2.9e+20, "distance_to_the_next_valence_band_of_its_spin_eV": 0.01}, "structure": {"cell": {"a": 7.972, "b": 3.284, "c": 8.003, "beta": 109.94}, "sites": [["Ca", "2e", 0.0648, 0.25, 0.1868], ["Ca", "2e", 0.8017, 0.25, 0.4297], ["Mn", "2e", 0.3197, 0.25, 0.9443], ["Mn", "2e", 0.5633, 0.25, 0.6886], ["O", "2e", 0.0678, 0.25, 0.6932], ["O", "2e", 0.3255, 0.25, 0.4388], ["O", "2e", 0.5536, 0.25, 0.1794], ["O", "2e", 0.8005, 0.25, 0.936]], "relaxed_in": "r²SCAN+U (U = 1.7 eV on Mn)", "starting_structure": "a calculated one from the Materials Project"}, "ground_state": {"method": "r²SCAN+U", "program": "dft", "energy_above_hull_meV_per_atom": 23, "magnetic_order": "antiferromagnetic"}, "notes_on_the_results": {"notes": ["Holes: 0.82 mₑ along [101], 7.61 along b and 55 along [10−1], with a harmonic mean of 2.19. Their density-of-states mass, with all bands and valleys, is 5.07 mₑ. At the edge's own wavevector, the next band of its spin lies 0.07 eV lower. Among the states within 0.1 eV of the edge, that vertical distance falls to about 0.01 eV.", "The magnetic cell is twice as large as the crystal's primitive cell. That folds the bands, so the next band can be the same one, brought from another wavevector.", "The remaining notes are on the crystal's structure and ground state.", "In its magnetic order, a distortion shifts atoms by up to 0.03 Å, which is averaged out in the structure that is given."]}, "run_times": {"this_property": ["r²SCAN+U single point with band energies, 7 runs (32 atoms, 90 k-points, spin-polarised): from 67 s (bands at 76 k-points) to 3.2 min (bands at 307 k-points) on 16 vCPUs (AMD EPYC), summing to 15 min.", "BoltzTraP2, band interpolation and Boltzmann transport (32 atoms, 22 bands, 606 irreducible k-points): 9 s on 4 vCPUs (Intel Xeon).", "Together these used 4.0 vCPU-hours."]}}